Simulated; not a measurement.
{"what": "The passage of one W atom through graphene with a six-atom hole (one ring) whose 6 rim atoms are replaced by O.", "series": ["Metals through graphene with a six-atom hole (one ring) whose 6 rim atoms are replaced by O (the metal changes)", "W through openings in graphene (the opening changes)"], "method": "Plane-wave PAW DFT in our DFT code, with a smooth cutoff about 540 eV, Gaussian smearing of 0.05 eV, a dipole correction and a search for lower electronic states at each minimum and top. Structures, and every value that names no other method, are from r²SCAN+rVV10 on a shifted 2×2 k-mesh, at its own lattice constant. The values of HSE06+rVV10, rev-vdW-DF2, RPBE are single points at those structures, and not their own minima or saddles. HSE06's rVV10 has our DFT code's own fitted damping. RPBE has no dispersion. Each value under energies includes the change that r²SCAN+rVV10 gave on a shifted 4×4 k-mesh. The periodic cell is neutral, with one guest, and the sheet free-standing, with no substrate, metal film or field. Energies are static, with no zero-point or thermal terms, and with collinear spin and no spin–orbit coupling.", "search": "The learned potential PET-MAD-S 1.6 proposed the structures: it dropped the atom on up to ten spots of each face (or of one, where they're alike) and put it at 16 random places in the sheet, all within 3.4 Å of the defect's middle. The minima and tops given here were then relaxed in r²SCAN+rVV10, with every atom free and the cell fixed, the tops by a climbing elastic band. The atom was also dropped into the widest channel, and straight over the potential's best landing, in r²SCAN+rVV10 itself. The path is the lowest over all those hops, which may be joined through copies by symmetry. Hops that looked far lower than the highest weren't climbed. No path was tried on which the atom stays behind in place of one of the sheet's, so a lower route may exist.", "lab_check": "The barriers are unchecked, as we found no measured one for a metal's passage through a known opening. Against related measurements, mostly on supported sheets or bulk crystals, r²SCAN+rVV10 missed two of our marks. Taking a top under the free atom's energy plus 0.3 eV as passable, it gave 4 of 5 reported outcomes (3 of them inferred with DFT's help), but not the only one that was blocked, Au at bilayer silica. For K on graphene it gave a binding 46% (0.46 eV) stronger, and a height just over 7% lower, than those on graphite, against marks of 25% and 7%. It met our marks on 6 bond lengths in graphene's holes (1.2% off on average; 4 are EXAFS fits of N-doped carbon powders) and on adatoms' sites and magnetism (5 of 6 right, but not Co's site).", "known_errors": "The search can miss a lower path or minimum. A second one, with other random starts and twice the effort, moved 5 of 58 random cases' barriers by over 0.1 eV: one down by 0.4 eV (53%), and four up by 8 to 14%. Another learned potential led DFT to a barrier over 0.1 eV lower in 2 of 27 (by 4 to 5%), and to such a deeper minimum in 1 of 28 (by 7% of its binding). Cells about twice as large moved 10 barriers by 0.05 eV on average (1.5% of their mean, but 45% of the smallest), and their binding energies by up to 7%, though the cases that depend most on the k-mesh weren't among them. In 4 cases VASP, on the same structures, differed by up to 0.02 eV in the barrier (at most 8%) and up to 0.13 eV in the binding energy (29% of that one).", "definitions": "A minimum counts if the guest has pulled none of the sheet's atoms from its place and lies within 4.2 Å of the defect's axis, or else only where no other was found. A landing is the lowest such one that an atom dropped from that side relaxed into, which can lie within the sheet, or at which the proposed paths stopped at over 0.5 Å from the middle on that side, if the way from there has the same top. A barrier is the path's top over that landing, so it leaves out the energy to get away again afterwards. The binding energy is the free atom's and the empty sheet's, less that of the deepest minimum that counts, which needn't lie on the path. A height is over the sheet's middle plane, as that lies about the atom. The solid metal is bcc W.", "empty_sheet": {"cell": "C60O6", "unstrained_lattice_constant_A": 2.455, "faces_are_alike": true, "widest_straight_channel_radius_to_the_nuclei_A": 2.83, "buckling_A": 0.0, "cell_moment_muB": {"r²SCAN+rVV10": 0.0, "HSE06+rVV10": 0.0, "rev-vdW-DF2": 0.0, "RPBE": 0.0}, "work_function_of_the_upper_face_eV": 4.06, "about": "This is the lowest form that was found from starts near the plain cut. One whose atoms have hopped to other sites could be lower.", "largest_move_as_the_opening_relaxed_A": 0.04}, "free_atom_moment_muB": {"r²SCAN+rVV10": 6.0, "HSE06+rVV10": 6.0, "rev-vdW-DF2": 6.0, "RPBE": 6.0}, "outcome": "In r²SCAN+rVV10 the cell's moment is 4 μB at the upper landing and 5 at the top, so the barrier assumes that the spin changes freely on the way.", "energies": {"barrier_from_above_eV": {"r²SCAN+rVV10": 0.99, "HSE06+rVV10": 1.15, "rev-vdW-DF2": 1.16, "RPBE": 1.32}, "binding_energy_eV": {"r²SCAN+rVV10": 0.92, "HSE06+rVV10": 0.91, "rev-vdW-DF2": 1.15, "RPBE": 0.5}, "top_over_the_free_atom_eV": {"r²SCAN+rVV10": 0.08, "HSE06+rVV10": 0.23, "rev-vdW-DF2": 0.0, "RPBE": 0.83}, "deepest_minimum_over_the_solid_metal_eV": {"r²SCAN+rVV10": 7.44}, "top_over_the_solid_metal_eV": {"r²SCAN+rVV10": 8.44}, "deepest_minimum_over_an_adatom_on_the_perfect_sheet_eV": {"r²SCAN+rVV10": -0.32, "HSE06+rVV10": -0.36, "rev-vdW-DF2": -0.47, "RPBE": -0.45}, "top_over_an_adatom_on_the_perfect_sheet_eV": {"r²SCAN+rVV10": 0.67, "HSE06+rVV10": 0.79, "rev-vdW-DF2": 0.68, "RPBE": 0.88}}, "agreement": {"barrier_from_above": "The 4 functionals span 0.33 eV (33% of r²SCAN+rVV10's value), and agree on the sign.", "binding_energy": "The 4 functionals span 0.65 eV (71% of r²SCAN+rVV10's value), and agree on the sign.", "top_over_the_free_atom": "The 4 functionals span 0.83 eV, and agree on the sign."}, "rates": {"about": "log₁₀ of the passages a second of an atom at the upper landing, by Arrhenius's law with an assumed, and not calculated, attempt frequency of 10¹³ per second. It leaves out getting away on the far side, and the atom's leaving by easier ways.", "at_100_C": {"r²SCAN+rVV10": -0.4, "HSE06+rVV10": -2.5, "rev-vdW-DF2": -2.7, "RPBE": -4.8, "spread_in_decades": 4.5}, "at_400_C": {"r²SCAN+rVV10": 5.6, "HSE06+rVV10": 4.4, "rev-vdW-DF2": 4.3, "RPBE": 3.1, "spread_in_decades": 2.5}}, "landing_from_above": {"height_A": 2.17, "nearest_neighbours_A": {"C": [2.11, 2.11]}, "guest_hirshfeld_moment_muB": 3.86, "guest_bader_charge_e": 0.59, "largest_move_of_a_sheet_atom_A": 0.33, "cell_moment_muB": {"r²SCAN+rVV10": 4.0, "HSE06+rVV10": 4.0, "rev-vdW-DF2": 4.0, "RPBE": 4.0}, "work_function_of_the_upper_face_eV": 3.78}, "top_of_the_path": {"height_A": -0.0, "nearest_neighbours_A": {"O": [2.82, 2.83, 2.83, 2.83, 2.83, 2.84]}, "guest_hirshfeld_moment_muB": 5.0, "guest_bader_charge_e": 0.56, "largest_move_of_a_sheet_atom_A": 0.01, "cell_moment_muB": {"r²SCAN+rVV10": 5.22, "HSE06+rVV10": 4.88, "rev-vdW-DF2": 5.35, "RPBE": 5.34}, "about_the_moments": "On so coarse a k-mesh a hybrid can give a sheet with little or no gap a false moment.", "work_function_of_the_upper_face_eV": 3.33, "energy_of_bending_the_sheet_alone_eV": 0.03}, "path": {"about": "From above to below, in r²SCAN+rVV10, without the finer mesh. Energies count from the landing from above, and the images' include the smearing's entropy.", "steps": [{"minimum_eV": 0.0, "height_A": 2.17, "nearest_neighbours_A": {"C": [2.11, 2.11]}}, {"hop": "climbed", "top_eV": 1.02, "images_height_A": [2.17, 2.79, 2.45, 1.38, -0.0, -1.35, -2.49, -2.77, -2.17], "images_eV": [0.0, 0.68, 0.65, 0.59, 1.0, 0.6, 0.65, 0.68, 0.0], "images_cell_moment_muB": [4.0, 6.0, 6.0, 6.0, 5.2, 6.0, 6.0, 6.0, 4.0], "its_dips_relaxed": [{"minimum_eV": 0.57, "height_A": 1.7, "nearest_neighbours_A": {"O": [3.3, 3.3, 3.3, 3.3, 3.3, 3.3]}}, {"minimum_eV": 0.57, "height_A": -1.72, "nearest_neighbours_A": {"O": [3.3, 3.31, 3.31, 3.32, 3.32, 3.32]}}]}, {"minimum_eV": 0.0, "height_A": -2.17, "nearest_neighbours_A": {"C": [2.11, 2.11]}}], "crosses_this_far_from_the_axis_A": 0.0}, "structures": {"about": "Cartesian positions in Å, from r²SCAN+rVV10, of the guest and of 24 of the sheet's atoms about its way.", "cell": [[14.728, 0.0, 0.0], [-7.364, 12.755, 0.0], [0.0, 0.0, 14.0]], "empty": ["C -1.21 3.51 0.00", "O 0.00 2.83 0.00", "C 2.43 -2.80 0.00", "C 3.66 -3.53 0.00", "O 2.45 -1.41 0.00", "O 2.45 1.41 0.00", "C 3.64 0.70 0.00", "C 1.21 3.51 0.00", "C 2.43 2.80 0.00", "C 1.23 4.93 0.00", "C 3.64 -0.70 0.00", "C 4.89 -1.40 0.00", "C 4.89 1.40 0.00", "C 3.66 3.53 0.00", "C -3.64 0.70 0.00", "C -2.43 -2.80 0.00", "C -1.21 -3.51 0.00", "C -3.64 -0.70 0.00", "O -2.45 -1.41 0.00", "O -2.45 1.41 0.00", "C -2.43 2.80 0.00", "C 1.23 -4.93 0.00", "O 0.00 -2.83 0.00", "C 1.21 -3.51 0.00"], "landing_from_above": ["W 3.48 0.00 2.29", "C -1.21 3.51 -0.03", "O 0.00 2.83 -0.03", "C 2.42 -2.82 -0.01", "C 3.66 -3.54 0.01", "O 2.43 -1.44 -0.09", "O 2.43 1.44 -0.09", "C 3.62 0.75 0.33", "C 1.21 3.52 -0.02", "C 2.42 2.82 -0.01", "C 1.23 4.94 -0.02", "C 3.62 -0.75 0.33", "C 4.90 -1.43 0.09", "C 4.90 1.43 0.09", "C 3.66 3.54 0.01", "C -3.64 0.71 -0.02", "C -2.43 -2.80 -0.02", "C -1.21 -3.51 -0.03", "C -3.64 -0.70 -0.02", "O -2.45 -1.41 -0.02", "O -2.45 1.41 -0.02", "C -2.43 2.80 -0.02", "C 1.23 -4.94 -0.02", "O 0.00 -2.83 -0.03", "C 1.21 -3.52 -0.02"], "top_of_the_path": ["W 0.01 0.00 0.00", "C -1.22 3.51 0.00", "O 0.00 2.83 0.00", "C 2.44 -2.81 0.00", "C 3.66 -3.53 0.00", "O 2.45 -1.42 0.00", "O 2.45 1.41 0.00", "C 3.65 0.70 0.00", "C 1.22 3.51 0.00", "C 2.43 2.81 0.00", "C 1.23 4.94 0.00", "C 3.65 -0.70 0.00", "C 4.89 -1.41 0.00", "C 4.89 1.40 0.00", "C 3.66 3.53 0.00", "C -3.65 0.70 0.00", "C -2.43 -2.81 0.00", "C -1.22 -3.51 0.00", "C -3.65 -0.70 0.00", "O -2.45 -1.41 0.00", "O -2.45 1.42 0.00", "C -2.44 2.81 0.00", "C 1.23 -4.94 0.00", "O 0.00 -2.83 0.00", "C 1.22 -3.51 0.00"]}, "run_times": ["relaxation with r²SCAN+rVV10 in our DFT code (2 atoms): 4 s on 8 vCPUs (AMD EPYC).", "starting structures, relaxed by the learned potential PET-MAD-S 1.6 (66 atoms): 47 s on 4 vCPUs (AMD EPYC).", "r²SCAN+rVV10 relaxations in our DFT code, with searches for lower electronic states, 12 runs (66 to 67 atoms): 65 to 465 s each on 16 vCPUs (AMD EPYC, Intel Xeon).", "a search for resting places and paths, by the learned potential PET-MAD-S 1.6 (67 atoms): 90 s on 8 vCPUs (AMD EPYC).", "r²SCAN+rVV10 climbing elastic band in our DFT code, with a search for lower electronic states at its top (67 atoms): 1,542 s on 16 vCPUs (AMD EPYC).", "single points in our DFT code, with searches for lower electronic states, by r²SCAN+rVV10, rev-vdW-DF2, RPBE, 4 runs (1 to 67 atoms): 75 to 375 s each on 16 vCPUs (AMD EPYC).", "HSE06+rVV10 single point in our DFT code, started from r²SCAN+rVV10's, with searches for lower electronic states, 4 runs (1 to 67 atoms): 14 to 48 s each on one H200.", "single points in our DFT code, with searches for lower electronic states, by r²SCAN+rVV10 (66 atoms): 65 s on 16 vCPUs (AMD EPYC).", "r²SCAN+rVV10 relaxation of the solid metal in our DFT code (1 atoms): 14 s on 8 vCPUs (AMD EPYC)."]}